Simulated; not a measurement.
{"formula": "NaLuPd6O8", "space_group": "Pm-3", "property": "plasma frequency and Fermi velocity", "method": {"name": "r²SCAN", "program": "The DFT code and BoltzTraP2 26.3.1", "known_error": "In our tests on 28 metals, its plasma frequencies missed the measured ones by 13% in the median and were mostly too high, most of all in the magnets Fe and FeSn, at 1.7 and 2.6 times the measured."}, "notes": ["BoltzTraP2 interpolated the bands from 1168 irreducible k-points. The sums over the Fermi surface are at 300 K, without spin–orbit coupling. The plasma frequency is Drude's, unscreened. All electrons are taken to have one mean free path λ, which isn't calculated. Correlations that make electrons heavier are left out."], "caution": "Some of these results are doubtful; see the notes after them.", "structure": {"cell": {"a": 5.743}, "sites": [["Na", "1a", 0, 0, 0], ["Lu", "1b", 0.5, 0.5, 0.5], ["Pd", "6f", 0.2501, 0, 0.5], ["O", "8i", 0.2615, 0.2615, 0.2615]], "relaxed_in": "r²SCAN", "starting_structure": "a calculated one from the Materials Project"}, "values": {"plasma_frequency_eV": 1.07, "rms_fermi_velocity_1e5_m_per_s": 1.82, "resistivity_times_mean_free_path_1e-16_ohm_m2": 87.5}, "ground_state": {"method": "r²SCAN", "program": "dft", "energy_above_hull_meV_per_atom": 0, "magnetic_order": "none"}, "notes_on_the_results": {"notes": ["On their own k-mesh, these sums have 0.15 states per eV and atom at the Fermi level.", "In this method it has few carriers, whose number rests on a slight overlap of the bands, so these figures are only rough.", "The remaining notes are on the crystal's structure and ground state.", "The ground state's bands, in r²SCAN, touch or overlap only slightly, and that functional can close a real gap."]}, "run_times": {"this_property": ["r²SCAN single point with band energies (16 atoms, 250 k-points, bands at 35 k-points): 19 s on 4 vCPUs (AMD EPYC).", "r²SCAN single point with band energies, 9 runs (16 atoms, 250 k-points): from 8 s (bands at 69 k-points) to 26 s (bands at 584 k-points) on 16 vCPUs (AMD EPYC), summing to 2.8 min.", "BoltzTraP2, band interpolation and Boltzmann transport, 5 runs (16 atoms, 4 bands): from 3 s (195 irreducible k-points) to 17 s (1,168 irreducible k-points) on 4 vCPUs (AMD EPYC), summing to 34 s.", "Together these used 48 vCPU-minutes."]}}